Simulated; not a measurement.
{"formula": "K3Ag2PuBr9", "space_group": "C2/m", "property": "magnetic ground state among collinear orders", "method": {"name": "r²SCAN+U (U = 1 eV on Pu)", "program": "dft", "known_error": "Our tests don't give its error for the magnetic order of a compound of Np or Pu, and it can choose the wrong order, or give one to a crystal that really has none."}, "notes": ["The moments are spins alone, and a site's is that within a sphere whose radius is about 0.4 of its atom's shortest bond.", "A label such as Br2 counts that element's sites, in the structure's order.", "The values with spin–orbit coupling rest on a further run, with no atom moved and the spins started along c. All the others leave it out. A small change in an actinide's spin doesn't show that the coupling matters little.", "The polarisation is averaged over about 0.1 eV.", "The moments on plutonium are the spins alone, without the orbital moment, which opposes the spin and is usually as large or larger. The real moments on plutonium, and their order, may be quite different, or they may vanish. With five 5f electrons plutonium's real moment is about 1 μB at most, and with six it is zero, so a larger spin here doesn't mean a larger real moment."], "caution": "Some of these results are doubtful; see the notes after them.", "structure": {"cell": {"a": 12.881, "b": 8.035, "c": 9.702, "beta": 92.39}, "sites": [["K", "2a", 0, 0, 0], ["K", "4i", 0.3302, 0, 0.2627], ["Ag", "4i", 0.3286, 0, 0.8349], ["Pu", "2c", 0, 0, 0.5], ["Br", "2b", 0, 0.5, 0], ["Br", "4e", 0.25, 0.25, 0], ["Br", "4i", 0.2141, 0, 0.5868], ["Br", "8j", 0.0445, 0.2395, 0.3012]], "relaxed_in": "r²SCAN+U (U = 1 eV on Pu)", "starting_structure": "a calculated one from the Alexandria database"}, "values": {"magnetic_order": "ferromagnetic", "kind_of_order_is_decided_in_this_method": true, "net_moment_μB_per_formula_unit": 4.0, "magnetisation_T": 0.093, "site_moments_μB": {"Ag": -0.11, "Pu": 4.49, "Br2": -0.06, "Br1": -0.13, "Br3": -0.03, "Br4": -0.04}, "spin_polarisation_at_fermi_level_percent": 81, "with_spin_orbit": {"sizes_of_spin_moments_μB": {"Pu": 4.22}, "net_spin_moment_μB_per_formula_unit": 3.89}, "without_it_on_the_same_k_points": {"sizes_of_spin_moments_μB": {"Pu": 4.49}, "net_spin_moment_μB_per_formula_unit": 4.01}, "list_of_orders": [{"order": "parallel spins", "energy_meV_per_magnetic_atom": 0}, {"order": "spins opposed in all of the Pu–Pu pairs at 7.59 Å and all at 9.70 Å", "energy_meV_per_magnetic_atom": 8.0}, {"order": "spins opposed in all of the Pu–Pu pairs at 7.59 Å and none at 9.70 Å", "energy_meV_per_magnetic_atom": 9.6}, {"order": "spins opposed in 3/4 of the Pu–Pu pairs at 7.59 Å and half at 9.70 Å", "energy_meV_per_magnetic_atom": 9.9}]}, "ground_state": {"method": "r²SCAN+U", "program": "dft", "energy_above_hull_meV_per_atom": 53}, "notes_on_the_results": {"notes": ["By their coarse meshes of k-points, the list's energies can be several meV off.", "The crystal's relaxation moved far from the starting structure.", "The crystal's relaxation began in space group P-3m1 with 15 atoms in the primitive cell, and didn't keep that symmetry.", "This is the lowest state found from 14 collinear starts. The list's distances and energies, per Pu, are from rougher runs with fewer k-points, on the structure relaxed from parallel spins. An order that turns over less often, as with two layers up and two down, or unevenly, as with one spin in four, lies closer to parallel spins, at 0 meV per Pu in the rougher runs, but isn't counted as the best other state. The list leaves out further states, from +11.6 up.", "The electrons with a U may settle in several states, and this is the lowest that a search found in this cell. The orbitals with a U have less symmetry than the starting structure, and the atoms were free to follow. An order of f orbitals can distort a crystal far more here than it really does.", "The ground state's Fermi level lies about 0.3 eV below a gap of about 0.7 eV, with 1 hole between them for every 15 atoms. The minority spin has a gap of 2.52 eV, with the Fermi level within 0.05 eV of its lower edge.", "The crystal comes out as a metal with its U, which suits insulators: a U favours moments, and an order of charges or orbitals that would open a gap can be missed."]}}